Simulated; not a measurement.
{"formula": "HgZnS2", "space_group": "Cm", "property": "point defect", "of": {"defect": "S on Zn's site", "site": ["Zn", "2a", 0.4916, 0, 0.4785]}, "method": {"name": "HSE06 supercell at one k-point, with the atoms held where r²SCAN left them after a search in PBEsol, and corrected for its size", "program": "VASP 6.6.1, with our DFT code for the band gap and the permittivities, and pydefect 0.10.1 for the correction"}, "notes": ["Only the nearest neighbours are listed, so longer bonds may be left out."], "caution": "Some of these results are doubtful; see the notes after them.", "values": {"host_band_gap_eV": 1.52, "stable_charges": null, "transition_levels": [{"charges": "+4/+3", "above_valence_band_eV": 0.09, "below_conduction_band_eV": 1.43}, {"charges": "+3/+1", "above_valence_band_eV": null, "below_conduction_band_eV": null}, {"charges": "+1/0", "above_valence_band_eV": 0.59, "below_conduction_band_eV": 0.93}]}, "structure": {"cell": {"a": 13.21, "b": 3.96, "c": 6.98, "beta": 99.4}, "sites": [["Hg", "2a", 0, 0, 0], ["Hg", "2a", 0.2428, 0, 0.7271], ["Zn", "2a", 0.4916, 0, 0.4785], ["Zn", "2a", 0.7483, 0, 0.2392], ["S", "2a", 0.1968, 0, 0.0686], ["S", "2a", 0.4386, 0, 0.7799], ["S", "2a", 0.6703, 0, 0.5165], ["S", "2a", 0.9279, 0, 0.317]], "relaxed_in": "r²SCAN", "starting_structure": "a calculated one from the Alexandria database"}, "ground_state": {"method": "r²SCAN", "program": "our DFT code", "energy_above_hull_meV_per_atom": 29, "magnetic_order": "none"}, "notes_on_the_results": {"notes": ["Charges from +4 to 0 were calculated, in a supercell of 48 atoms whose images lie 10.6 Å apart. There, at one mean-value k-point, away from Γ, VASP relaxed 21 defect structures with PBEsol, and then, with r²SCAN, the best at each charge that the defect held. A relaxation stops, often at its first step in the second functional, once it is predicted to gain under 4 meV more in the first or 8 meV in the second, and that gain is counted. One that runs out of steps may have up to 50 meV left. The size correction (after Kumagai and Oba) uses a static permittivity of 12.5 to 16.0 by axis. Of two sites it is on the one that is lowest at a charge of +4, by 0.05 eV in PBEsol. Its other charges were started only there, and on another site its levels may differ.", "VASP then ran HSE06 on five of the defect's structures and on the perfect cell, with the atoms held. Those are the states that were stable in r²SCAN or might become so, and the hybrid hasn't tested any other charge. The valence-band top is the perfect cell's highest level, moved by r²SCAN's step from its k-point to the true top, and the gap of 1.5 eV is HSE06's by our DFT code. These values leave out spin–orbit coupling, which hardly changes the ground state's gap.", "At a charge of +2 it was run only without spin, between two states that have spin. So a lower state there may have been missed, and the level that skips it isn't settled.", "As the Fermi level rises through the gap, the defect's charge seems to go from +4 to +3, then +1, then 0. (+4/+3) lies 0.09 eV above the valence-band top and 1.43 eV below the conduction-band bottom. (+3/+1) isn't settled, and came out 0.32 eV above the valence-band top and 1.20 eV below the conduction-band bottom. It takes more than one electron at once, but there the charge +2 lies 0.08 eV higher, so near that a negative U isn't shown. (+1/0) lies 0.59 eV above the valence-band top and 0.93 eV below the conduction-band bottom. No negative state was found to be stable in the gap.", "Counting from the valence-band top, the study from r²SCAN's energies, in the same gap, has (+3/+2) at 0.13 eV; (+2/+1) at 0.32 eV; (+1/0) at 0.65 eV.", "At a charge of +4, it has 3 S at 2.05 to 2.10 Å, where Zn had 4 S at 2.32 to 2.36 Å (of which 1 S is now 3.34 Å away), and lies 0.9 Å off the site, and one S atom has moved 1.7 Å off its site, and two S have formed a bond of 2.03 Å. At a charge of +3, with one unpaired electron and 72% of the atoms' spin on two S, it has 2 S at 1.97 to 2.09 Å, where Zn had 4 S at 2.32 to 2.36 Å (of which 2 S are now 2.79 to 3.41 Å away), and lies 0.9 Å off the site, and one S atom has moved 1.9 Å off its site, and two S have formed a bond of 2.09 Å. At a charge of +1, with one unpaired electron and 61% of the atoms' spin on two S, it has 2 S at 2.06 Å, where Zn had 4 S at 2.32 to 2.36 Å (of which 2 S are now 2.91 to 2.99 Å away), and lies 0.7 Å off the site. At a charge of 0, it has 2 S at 2.11 Å, where Zn had 4 S at 2.32 to 2.36 Å (of which 2 S are now 2.84 to 3.29 Å away), and lies 0.9 Å off the site.", "At a charge of +2, HSE06 leaves a force of 0.7 eV/Å, net of any in the perfect cell, on an atom of a localised state that misses being stable by 0.08 eV, so that state might gain up to some tenths of an eV by relaxing.", "No run was made at a negative charge, since the search stops where PBEsol shows no level of the defect's own for more electrons, so such a state isn't ruled out. That near the valence-band top, and at so high a charge, (+4/+3) may not lie in the gap at all, given the error of the correction for the cell's size.", "The remaining notes are on the crystal's structure and ground state.", "Without spin–orbit coupling, a narrow gap in r²SCAN of a compound of Sb, Te, Hg or Tl can be too wide as well as too narrow."], "on_the_method": {"known_error": "This sort of defect wasn't checked systematically, but donors' levels deeper than 0.1 eV were 0.3 eV from measured ones on average, and anion vacancies' 0.5 eV."}}, "run_times": {"this_property": ["Our DFT code, r²SCAN single point (8 atoms, 60 k-points): 12 s on 4 vCPUs (Intel Xeon).", "Our DFT code, HSE06 single point (8 atoms, 80 k-points): 56 s on 16 vCPUs (Intel Xeon).", "Our DFT code, r²SCAN single point with band energies (8 atoms, 135 k-points, bands at 4 k-points): 21 s on 4 vCPUs (Intel Xeon).", "Our DFT code, r²SCAN DFPT Γ-point phonons, permittivity and Born charges with their ground state (8 atoms, 128 k-points, further k-points of its own for the field's response): 67 s on 16 vCPUs (AMD EPYC).", "pydefect, finite-size charge corrections, 24 runs: 2 to 3 s each on 4 vCPUs, summing to 57 s.", "Its runs, timed or not, include those on the perfect crystal, and the semilocal search for the defect's structures."]}}